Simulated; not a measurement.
{"formula": "CdSiAsP", "space_group": "I2_12_12_1", "property": "orbital make-up of the electronic states", "method": {"name": "r²SCAN, with Löwdin's projections of the states", "program": "our DFT code", "known_error": "In our tests on 61 crystals, our DFT code and VASP agreed within 0.05 eV on a centre and 1 point on a share nine times in ten, but another choice of orbitals often changes a share by 10 to 60% of itself, and typically moves a centre by 0.1 eV, or by 0.3 for an early metal's d and 0.7 for a metal's p."}, "notes": ["Our DFT code projects the states on free atoms' orbitals, made orthogonal by Löwdin's method, and our own script averages over energy, so counts and shares are approximate.", "A shell's centre is the mean energy of the middle 80% of its filled states, over all its element's atoms, and its marks are the means around their 10% and 90% points. Its count includes its share of the bonds, so a formally empty shell has one too.", "In our tests against measurement (in arXiv:1505.05245 and arXiv:2007.11150), r²SCAN put the d states of Zn and Cd 1.6 to 3.2 eV too high.", "Energies are from the valence-band top, and states are counted down to −17 eV. A shell may have gaps between its marks, so its centre is a mean and needn't be a level. Weight in a distant band can pull a mark far out, and the centre too.", "The shares of the highest filled and the lowest empty state are means over any states that are degenerate with them. Those within 0.3 eV can differ, since a flatter band nearby can outweigh that state.", "The remaining notes are on the crystal's structure and ground state.", "The gap in r²SCAN is typically 20 to 30% too narrow, by our tests."], "caution": "Some of these results are doubtful; see the notes after them.", "values": {"filled_shells": {"Cd 4d": {"electrons_per_atom": 10.0, "centre_eV": -8.4, "lower_mark_eV": -8.7, "upper_mark_eV": -8.0}, "Si 3p": {"electrons_per_atom": 2.4, "centre_eV": null, "lower_mark_eV": null, "upper_mark_eV": -1.9}, "As 4s": {"electrons_per_atom": 1.6, "centre_eV": -10.76, "lower_mark_eV": -12.7, "upper_mark_eV": -4.6}, "As 4p": {"electrons_per_atom": 4.0, "centre_eV": -2.62, "lower_mark_eV": -6.6, "upper_mark_eV": -0.6}, "P 3p": {"electrons_per_atom": 4.1, "centre_eV": -2.94, "lower_mark_eV": -7.0, "upper_mark_eV": -0.7}}, "shares_within_0.3_eV_of_the_valence_band_top_percent": {"As 4p": 46, "P 3p": 42, "Cd 4d": 3, "Si 3p": 2, "the rest": 6}, "shares_within_0.3_eV_of_the_conduction_band_bottom_percent": {"Si 3p": 38, "P 3p": 10, "As 4s": 6, "As 4p": 5, "the rest": 41}, "shares_of_the_highest_filled_state_percent": {"P 3p": 48, "As 4p": 42, "Cd 4d": 3, "Si 3p": 1, "the rest": 5}, "shares_of_the_lowest_empty_state_percent": {"Si 3p": 38, "As 4p": 3, "P 3p": 3, "the rest": 56}}, "structure": {"cell": {"a": 5.765, "b": 5.845, "c": 10.705}, "sites": [["Cd", "4c", 0, 0.25, 0.1172], ["Si", "4c", 0, 0.25, 0.6209], ["As", "4a", 0.2882, 0, 0.25], ["P", "4b", 0.25, 0.5486, 0]], "relaxed_in": "r²SCAN", "starting_structure": "a calculated one, made by putting other elements into a structure from the Materials Project or the Crystallography Open Database and relaxing it with the learned potential PET-OMat"}, "ground_state": {"method": "r²SCAN", "program": "our DFT code", "energy_above_hull_meV_per_atom": 6, "magnetic_order": "none"}, "notes_on_the_results": {"notes": ["Part of Si 3p lies far down, among the s bands, which pull its lower mark down to −11.2 eV, and can pull its centre too, which comes out at −5.33 eV, so neither is given as a value.", "The rest of the states lies in shells that aren't named, such as most elements' outer s, or in no orbital, as between the atoms. At the conduction-band bottom it is so large that the named shells are a poor description. Most metals' empty p shells aren't projected on, so their neighbours' counts and shares take in part of that weight."]}, "run_times": {"this_property": ["Our DFT code, r²SCAN single point with density of states (8 atoms, 5×5×5 k-mesh, 11×11×11 k-mesh for the density of states): 12 s on 16 vCPUs (AMD EPYC)."]}}